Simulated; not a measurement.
{"formula": "MnCuZnGa", "space_group": "Pmmm", "property": "orbital make-up of the electronic states", "method": {"name": "r²SCAN, with Löwdin's projections of the states", "program": "our DFT code", "known_error": "In our tests on 61 crystals, our DFT code and VASP agreed within 0.05 eV on a centre and 1 point on a share nine times in ten, but another choice of orbitals often changes a share by 10 to 60% of itself, and typically moves a centre by 0.1 eV, or by 0.3 for an early metal's d and 0.7 for a metal's p."}, "notes": ["Our DFT code projects the states on free atoms' orbitals, made orthogonal by Löwdin's method, and our own script averages over energy, so counts and shares are approximate.", "A shell's centre is the mean energy of the middle 80% of its filled states, over all its element's atoms, and its marks are the means around their 10% and 90% points. Its count includes its share of the bonds, so a formally empty shell has one too.", "In our tests against measurement (in arXiv:1505.05245 and arXiv:2007.11150), r²SCAN put the d states of Zn and Cd 1.6 to 3.2 eV too high.", "Energies are from the Fermi level, and states are counted down to −12 eV, or −17 for Zn 3d, Ga 4s and Ga 4p. A shell may have gaps between its marks, so its centre is a mean and needn't be a level. Weight in a distant band can pull a mark far out, and the centre too.", "Densities of states are of both spins, and are converged to about 5%, except beside narrow peaks and in dips. Those at the Fermi level are averaged over about 0.1 eV, so beside a steep edge they take in its tail.", "The rest of the states lies in shells that aren't named, such as most elements' outer s, or in no orbital, as between the atoms. Most metals' empty p shells aren't projected on, so their neighbours' counts and shares take in part of that weight.", "The remaining notes are on the crystal's structure and ground state.", "r²SCAN can give a metal moments that are too large, or that the real one lacks, and can choose the wrong order."], "structure": {"cell": {"a": 3.697, "b": 3.756, "c": 3.865}, "sites": [["Mn", "1a", 0, 0, 0], ["Cu", "1g", 0, 0.5, 0.5], ["Zn", "1d", 0.5, 0, 0.5], ["Ga", "1f", 0.5, 0.5, 0]], "relaxed_in": "r²SCAN", "starting_structure": "a calculated one from the Alexandria database"}, "values": {"filled_shells": {"Mn 3d": {"electrons_per_atom": 5.8, "centre_eV": -2.79, "lower_mark_eV": -4.6, "upper_mark_eV": -0.9}, "Cu 3d": {"electrons_per_atom": 9.7, "centre_eV": -3.38, "lower_mark_eV": -4.4, "upper_mark_eV": -2.3}, "Zn 3d": {"electrons_per_atom": 9.9, "centre_eV": -7.75, "lower_mark_eV": -8.0, "upper_mark_eV": -7.3}, "Ga 4s": {"electrons_per_atom": 1.4, "centre_eV": -7.0, "lower_mark_eV": -9.9, "upper_mark_eV": -1.8}, "Ga 4p": {"electrons_per_atom": 3.0, "centre_eV": -3.74, "lower_mark_eV": -7.8, "upper_mark_eV": -0.7}}, "states_at_the_fermi_level_per_eV_per_atom": 0.26, "mean_states_per_eV_per_atom_in_ranges_from_the_fermi_level": {"−1.5 to 0 eV": 0.46, "−0.3 to 0 eV": 0.31, "0 to 0.3 eV": 0.26, "0 to 1.5 eV": 0.35}, "shares_at_the_fermi_level_percent": {"Mn 3d": 41, "Ga 4p": 27, "Cu 3d": 8, "Ga 4s": 3, "Zn 3d": 1, "the rest": 20}, "states_at_the_fermi_level_per_eV_per_atom_of_its_element": {"Mn 3d": 0.43, "Cu 3d": 0.079, "Zn 3d": 0.009, "Ga 4s": 0.031, "Ga 4p": 0.29}}, "ground_state": {"method": "r²SCAN", "program": "our DFT code", "energy_above_hull_meV_per_atom": 32, "magnetic_order": "antiferromagnetic"}, "notes_on_the_results": {"notes": ["Within 1.5 eV of the Fermi level the density of states, per eV and atom and averaged over about 0.1 eV, is highest (0.63) at −1.00 eV. Within 1.5 eV of the Fermi level it is lowest (0.26) at the Fermi level."]}, "run_times": {"this_property": ["Our DFT code, r²SCAN single point with density of states (8 atoms, 441 k-points, 2,873-point k-mesh for the density of states, spin-polarised): 28 s on 16 vCPUs (AMD EPYC)."]}}